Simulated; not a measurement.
{"formula": "Bi6ZrO8(PO4)2", "space_group": "C2", "property": "large polarons", "method": {"name": "r²SCAN, by Fröhlich's model and Feynman's solution of it, from the band masses, the Born charges and the vibrations at Γ", "program": "dft", "known_error": "In our tests on six simple semiconductors and halides, the electrons' coupling lay within 20% of the value that follows from measurements in five (listed by Devreese, arXiv:cond-mat/0004497) and was half of it in CuCl (whose measured phonon we took from memory), and holes, edges of d or f bands and compounds of Pb, Bi or Po weren't tested."}, "notes": ["Spin–orbit coupling is left out. Where an edge is made of the levels of Bi, other than s levels, it can change that carrier's mass severalfold, and the other values change with the mass.", "Masses are in electron masses, at the polar phonons' energy from each band edge, and α is the Fröhlich coupling. The model leaves out short-range forces, which can trap a carrier whatever its α.", "Here k is in the reciprocal vectors of the cell that is given.", "The remaining notes are on the crystal's structure and ground state.", "With spin–orbit coupling a gap in r²SCAN is usually too narrow, so it needn't be nearer the real one than the gap without."], "structure": {"cell": {"a": 15.544, "b": 5.476, "c": 11.421, "beta": 132.69}, "sites": [["Bi", "4c", 0.0088, 0, 0.35], ["Bi", "4c", 0.1649, 0.4969, 0.6778], ["Bi", "4c", 0.1795, 0.5591, 0.0169], ["Zr", "2a", 0, 0.9924, 0], ["P", "4c", 0.1341, 0.4889, 0.2798], ["O", "2b", 0, 0.2511, 0.5], ["O", "2b", 0, 0.7656, 0.5], ["O", "4c", 0.0508, 0.7039, 0.1678], ["O", "4c", 0.0708, 0.2521, 0.175], ["O", "4c", 0.1402, 0.474, 0.4174], ["O", "4c", 0.1463, 0.7383, 0.8187], ["O", "4c", 0.1473, 0.232, 0.8144], ["O", "4c", 0.153, 0.9319, 0.0577], ["O", "4c", 0.2501, 0.5139, 0.3198]], "relaxed_in": "r²SCAN", "starting_structure": "a guess, made by putting other elements into another crystal's structure, and relaxing or resizing it with learned potentials"}, "values": {"electron_frohlich_coupling": 2.63, "electron_polaron_binding_meV": 128, "electron_polaron_mass_m_e": 1.0, "hole_frohlich_coupling": 5.36, "hole_polaron_binding_meV": 270, "hole_polaron_mass_m_e": null, "mean_longitudinal_polar_phonon_meV": 47}, "ground_state": {"method": "r²SCAN", "program": "dft", "energy_above_hull_meV_per_atom": 0, "magnetic_order": "none"}, "notes_on_the_results": {"notes": ["ε∞ is 4.68 and ε₀ is 37.3, and 1/ε∞ − 1/ε₀, as a mean over directions, is 0.186. The longitudinal polar modes that screen most lie between 17 and 119 meV. One mean stands for them only roughly.", "Electrons, at Γ: the conductivity mass is 0.55, and α uses ⟨√m⟩² = 0.60. Summed over the polar modes, α is 2.63, and with a mean phonon of 47 meV the length √(ħ/2mω) is 11.6 Å. The polaron is bound by 128 meV, and its mass is 1.0. With the band's anisotropy, the coupling adds to the polaron's mass, to first order, as α = 3.02 would in a round band. By direction and band, the masses run from about 0.38 to 2.1 or more, so one mass stands for them only roughly.", "Holes, at Γ: the conductivity mass is 2.4, and α uses ⟨√m⟩² = 2.5. Summed over the polar modes, α is 5.36, and with a mean phonon of 46 meV the length √(ħ/2mω) is 5.8 Å. The polaron is bound by 270 meV, and its mass is 16. With the band's anisotropy, the coupling adds to the polaron's mass, to first order, as α = 6.62 would in a round band. By direction and band, the masses run from about 1.1 to 8.0 or more, so one mass stands for them only roughly. The polaron's mass counts as no value, since at so strong a coupling it rises steeply with any error in α, and the carrier may trap itself. Another valley at a point near k = (1, 0.38, −0.5), 0.06 eV further from the gap, is left out.", "Each band within 0.12 eV of an edge is calculated out to 0.4 Å⁻¹ from it, and interpolated smoothly between the calculated directions. The conductivity mass is from the carriers' mean squared speed in those bands, by Boltzmann's weights. Their kT is set to two fifths of the phonons' energy, so that a parabolic band's current would be carried at that energy.", "For the coupling and the range of masses, a band is taken as a parabola in each direction, which understates α and the polaron's mass where it flattens further out. Where it doesn't reach the phonons' energy, the parabola is fitted where it comes nearest to that, and is rough. In the coupling, a split-off band counts by its Boltzmann factor at 300 K, or is left out if it's over 0.04 eV away and flat in some direction. A polaron's mass is the conductivity mass times the factor that Feynman's whole solution gives for the ellipsoid that best fits its band.", "The remaining notes are on the crystal's structure and ground state.", "Without spin–orbit coupling, a wide gap in r²SCAN of an oxide of Bi is typically within about 10% of the measured edge of absorption."]}, "run_times": {"this_property": ["r²SCAN DFPT Γ-point phonons, permittivity and Born charges with their ground state (25 atoms, 24 k-points, further k-points of its own for the field's response): 2.2 min on 16 vCPUs (Intel Xeon).", "r²SCAN DFPT Γ-point phonons with their ground state (25 atoms, 108 k-points): 4.9 min on 16 vCPUs (Intel Xeon).", "r²SCAN single point with band energies (25 atoms, 24 k-points, bands at 105 k-points): 78 s on 16 vCPUs (Intel Xeon).", "r²SCAN single point with band energies, 3 runs (25 atoms, 24 k-points): from 38 s (bands at 9 k-points) to 52 s (bands at 15 k-points) on 4 vCPUs (Intel Xeon), summing to 2.4 min.", "Together these used 2.4 vCPU-hours."]}}